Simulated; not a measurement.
{"formula": "La2Cu2Sn", "space_group": "Cmmm", "property": "Mössbauer parameters", "of": {"nucleus": "119Sn"}, "method": {"name": "r²SCAN", "program": "dft", "known_error": "In our tests its isomer shifts missed 27 measured ones by 0.12 mm/s on average, and its splittings were typically a quarter off, and too large for tin(II)."}, "notes": ["The parameters are for atoms at rest. Velocities are for the γ ray of 23.87 keV. The splitting has the sign of eQVzz, for the excited level's tabulated quadrupole moment Q of −132 mb (Stone, IAEA, INDC(NDS)-0833, 2021).", "The isomer shift is against CaSnO₃ or SnO₂, from the density at the nucleus by a straight line that is fitted to the measured shifts of 27 sites. How well it ranks similar crystals hasn't been tested.", "Spin–orbit coupling is left out, which can move the gradients at and beside Sn. In our tests it moved some heavy elements' by next to nothing, and Bi's in Bi₂Se₃ by over half."], "values": {"sites": {"Sn": {"isomer_shift_mm_per_s": 1.93, "quadrupole_splitting_mm_per_s": -1.26, "Vzz_1e21_V_per_m2": 13.9, "asymmetry": 0.75, "Vzz_axis": "along c"}}}, "structure": {"cell": {"a": 4.455, "b": 14.113, "c": 3.863}, "sites": [["La", "4i", 0, 0.1286, 0], ["Cu", "4j", 0, 0.2959, 0.5], ["Sn", "2c", 0.5, 0, 0.5]], "relaxed_in": "r²SCAN", "starting_structure": "a calculated one from the Alexandria database"}, "ground_state": {"method": "r²SCAN", "program": "dft", "energy_above_hull_meV_per_atom": 53, "magnetic_order": "none"}, "notes_on_the_results": {"notes": ["By Löwdin's projections, Sn's valence shell holds 1.44 s and 3.05 p electrons, of which the p orbital along the axis of Vzz holds 0.89 electrons, and the two across it 1.08 each on average. These counts move charge from anions to cations, so they compare only between sites with like neighbours, and to about 0.03 electron. In our tests an imbalance of under 0.2 electron followed the gradient poorly. In a few test crystals an s electron was worth about +3.6 mm/s of shift, and a p electron −0.4."]}, "run_times": {"this_property": ["r²SCAN single point with electric field gradients (5 atoms, 3,234 k-points): 16 s on 16 vCPUs (AMD EPYC).", "r²SCAN single point with electric field gradients (5 atoms, 1,500 k-points): 32 s on 4 vCPUs (AMD EPYC).", "r²SCAN single point (5 atoms, 756 k-points): 28 s on 4 vCPUs (AMD EPYC).", "Together these used 8.3 vCPU-minutes."]}}